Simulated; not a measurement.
{"step": "CHNH2* → CNH2* + H*", "face": "ε-TaN(10-11)", "about": "Part of a network of reactions for the thermal atomic layer deposition of TaN on itself. The slab was cut from the crystal at rev-vdW-DF2's lattice (a = 5.210, c = 2.913 Å), and is 9.2 Å thick, with its lowest 58% of atoms held and N outermost. In rev-vdW-DF2 it had the lowest surface energy of 12 endings with the film's own formula, of 4 low-index faces that aren't polar, each in its smallest cell. In rev-vdW-DF2's tests of this slab with Cl, CO and an adatom, a finer k-mesh than the energies' moved an energy of adsorption by up to 0.02 eV (0.7%), a wider cell (where the site was the same) by 0.006 eV (0.3%), and more held layers by 0.03 eV (1.1%), where the percentages are of those energies' mean size. Vibrations are taken on a rigid slab, so by the reduced mass the stretch of a bond to one of its N, other than H's, can be a quarter or more too low. The film is taken to be this form of the crystal, though it may grow in another, or be amorphous.", "method": "Plane-wave PAW DFT in our DFT code. rev-vdW-DF2 made the structures and vibrations, from starts that learned potentials proposed, and r²SCAN+rVV10, optB88-vdW and RPBE are single points on those structures. optB88-vdW is close kin to rev-vdW-DF2, so their agreement shows little, and RPBE has no dispersion, so it binds large fragments too weakly. A star marks what is adsorbed. Each fragment is alone in its cell on a clean face, where a film that grows is crowded and rough. Energies are electronic, with no zero-point energy unless they say so. The slab is Ta48N48, with its lowest 56 atoms held, in a cell of 1.12 nm² by 25 Å, with a dipole correction. Its k-mesh is 2×2 shifted for structures and 3×3 shifted for energies, which are extrapolated from a Gaussian smearing of 0.2 eV. Each energy had a search for lower electronic states. rev-vdW-DF2's also tested for a magnet, and the other methods have spin only where it found one. Wavenumbers are with the slab held still, so by the reduced mass the stretch of a bond to one of its atoms is too low, by up to about half where that atom is much the lighter. Reactants and products are each at their lowest found, and apart, from runs that aren't among those timed here. Atoms count as bonded within 1.22 times the sum of their covalent radii plus 0.1 Å, and hollows of different stacking aren't told apart.", "search": "The learned potential PET-MAD began 18 scans and 40 guesses with the bonds half made, and refined the lowest, which it also tried at 24 other places. Another learned potential climbed from 32 copies of the lowest tops. DFT tried 4 of the lowest paths, and a lower one may exist. Moves between sites and conformers are taken to be faster than the step. One calculator jumped between all these structures, which is the likely cause of any warning on its trajectory's energy.", "known_errors": ["Against 15 barriers of small molecules on Ru, Rh, Ir and NiAl, derived from measurements (three are those of functionals that match molecular beams, one of them RPBE), the mean absolute error was 0.41 eV (46% of the mean size) in rev-vdW-DF2, 0.50 (55%) in r²SCAN+rVV10, 0.35 (39%) in optB88-vdW and 0.16 (18%) in RPBE. On average rev-vdW-DF2 put the 7 from the gas 0.56 eV (77%) too low, the 5 splittings on the surface 0.29 eV (31%) too low and the 3 recombinations 0.28 eV (22%) too high. In rev-vdW-DF2, 29 differences between them of over 0.2 eV (0.87 on average) were 58% off, and 86% had the right sign. So rev-vdW-DF2 missed our pass mark (0.2 eV and 25%, with differences under 50% off and 85% right in sign). RPBE met it. Trends between faces are barely tested. No measured case had a halogen, a precursor or a large ligand, or was on Mo or a silicide.", "A random 162 steps were searched again on PET-MAD alone, about three times as hard and from another seed. In rev-vdW-DF2 its top was over 0.1 eV lower (about 14% of a typical barrier) in 24, and that much higher in 11. Only 10 of the lower ones were converged saddles that lead to the products, and those were at most 0.5 eV lower.", "As a test of the program alone, VASP made r²SCAN+rVV10 single points on the same structures for 1099 steps of smaller fragments without spin. Its barriers differed from our DFT code's by a mean 0.004 eV (0.6% of their mean size), and by at most 0.03."], "outcome": "The top is a saddle that was converged on DFT's forces, with a negative curvature along its mode. DFT relaxations from its two sides gave the structures before and after it. Those could stop at 0.05 eV/Å, so either may be a shelf and no true minimum.", "top_above_the_reactants_eV": {"rev-vdW-DF2": 0.96, "r²SCAN+rVV10": 1.01, "optB88-vdW": 0.98, "RPBE": 1.05, "range": "0.09 eV, 9% of their mean size (0.05 eV without RPBE)"}, "reaction_energy_eV": {"rev-vdW-DF2": -0.33, "r²SCAN+rVV10": -0.35, "optB88-vdW": -0.33, "RPBE": -0.27, "range": "0.08 eV, 25% of their mean size (0.02 eV without RPBE)", "signs": "agree"}, "rates": {"about": "By transition-state theory, at kT/h over the highest in free energy of the top and the two sides, with no tunnelling, diffusion or count of equivalent paths. Where two fragments meet, a constant is per site, and is to be multiplied by both coverages. The adsorbate's atoms vibrate harmonically on a rigid slab, with imaginary modes and those under 50 cm⁻¹ raised to that, which understates the entropy of what is loosely bound.", "°C": [200, 300, 400], "forward": {"rev-vdW-DF2_zero_point_change_to_the_top_eV": -0.15, "rev-vdW-DF2_prefactor_over_the_top_at_300_°C_per_s": "7.3e+12", "log10_rate_constant_per_s": {"rev-vdW-DF2": [4.2, 5.7, 6.8], "r²SCAN+rVV10": [3.6, 5.3, 6.4], "optB88-vdW": [4.0, 5.6, 6.7], "RPBE": [3.2, 4.9, 6.2], "range": [1.0, 0.8, 0.6], "range_without_RPBE": [0.6, 0.4, 0.4]}}, "backward": {"rev-vdW-DF2_zero_point_change_to_the_top_eV": -0.06, "rev-vdW-DF2_prefactor_over_the_top_at_300_°C_per_s": "1.0e+13", "log10_rate_constant_per_s": {"rev-vdW-DF2": [-0.1, 2.2, 3.9], "r²SCAN+rVV10": [-0.8, 1.6, 3.4], "optB88-vdW": [-0.2, 2.1, 3.8], "RPBE": [-0.4, 2.0, 3.7], "range": [0.7, 0.6, 0.5], "range_without_RPBE": [0.7, 0.6, 0.5]}}}, "in_rev-vdW-DF2": {"apart": {"CHNH2*": "C to 2 Ta; N to 1 Ta", "CNH2*": "C to 3 Ta; N to 1 Ta", "H*": "H to 2 Ta"}, "along_the_path": {"before": {"eV_against_the_top_on_the_structures_mesh": -0.19, "parting_C1–H2_Å": 1.17, "bonded": "C to 3 Ta; H to 1 Ta; N to 1 Ta"}, "top": {"eV_against_the_top_on_the_structures_mesh": 0.0, "parting_C1–H2_Å": 1.54, "bonded": "C to 3 Ta; H to 1 Ta; N to 1 Ta"}, "after": {"eV_against_the_top_on_the_structures_mesh": -0.66, "parting_C1–H2_Å": 2.88, "bonded": "C to 4 Ta; H to 1 Ta; N to 1 Ta"}}, "at_the_top": {"bonds_to_the_slab_Å": {"C1–Ta(s)": [2.27, 2.31, 2.34], "H2–Ta(s)": [1.89], "N3–Ta(s)": [2.59]}, "own_bonds_Å": {"C1–N3": 1.46, "N3–H4": 1.03, "N3–H5": 1.03}, "bader_charge_e": -1.1, "bader_charges_e": {"C1": -0.55, "H2": -0.26, "N3": -1.04, "H4": 0.37, "H5": 0.38}, "work_function_eV": {"clean": 4.28, "with_it": 3.93}, "d_band_centre_of_the_bonded_atoms_when_clean_eV": 0.9, "largest_move_of_a_slab_atom_Å": 0.25, "wavenumbers_cm-1": "833i 167 228 350 423 527 537 706 863 1040 1134 1549 1610 3306 3389", "structure_Å": "C1 0.00 0.00 0.44; H2 -0.02 1.31 1.25; N3 0.00 -1.08 1.43; H4 -0.80 -1.06 2.07; H5 0.87 -1.14 1.97; Ta(s) 1.60 -0.34 -1.24; Ta(s) -1.83 -0.31 -0.88; Ta(s) 0.27 2.12 -0.44; Ta(s) 0.30 -2.81 -0.47"}}, "run_times": ["a search for a fragment's poses with the learned potential PET-MAD (101 atoms): 247 s on 16 vCPUs (Intel Xeon).", "a search for a step's saddles with the learned potential PET-MAD (101 atoms): 775 s on 16 vCPUs (AMD EPYC).", "rev-vdW-DF2 search for a saddle and its ends in our DFT code, with the learned potential PET-MAD choosing the steps, 2 runs (101 atoms): 680 to 1,320 s each on 16 vCPUs (AMD EPYC, Intel Xeon).", "rev-vdW-DF2 relaxation of a slab in our DFT code (96 atoms): 72 s on 16 vCPUs (AMD EPYC).", "rev-vdW-DF2 single point on a slab in our DFT code, with a search for lower electronic states, 3 runs (96 to 101 atoms): 51 to 1,028 s each on 16 vCPUs (AMD EPYC, Intel Xeon).", "r²SCAN+rVV10 single point on a slab in our DFT code, with a search for lower electronic states, 2 runs (96 to 101 atoms): 251 to 514 s each on 16 vCPUs (AMD EPYC, Intel Xeon).", "optB88-vdW single point on a slab in our DFT code, with a search for lower electronic states, 2 runs (96 to 101 atoms): 78 to 122 s each on 16 vCPUs (AMD EPYC).", "RPBE single point on a slab in our DFT code, with a search for lower electronic states, 2 runs (96 to 101 atoms): 84 to 153 s each on 16 vCPUs (AMD EPYC, Intel Xeon).", "searches for saddles and their ends with a learned potential, and not DFT (101 atoms): 17 s on one shared H100.", "rev-vdW-DF2 force constants of an adsorbate by finite differences in our DFT code (101 atoms): 943 s on 16 vCPUs (Intel Xeon)."]}